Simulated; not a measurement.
{"formula": "TiMnRuGe", "space_group": "I-4m2", "property": "plasma frequency and Fermi velocity", "method": {"name": "r²SCAN", "program": "The DFT code and BoltzTraP2 26.3.1", "known_error": "In our tests on 28 metals, its plasma frequencies missed the measured ones by 13% in the median and were mostly too high, most of all in the magnets Fe and FeSn, at 1.7 and 2.6 times the measured."}, "notes": ["BoltzTraP2 interpolated the bands from 180 irreducible k-points. The sums over the Fermi surface are at 300 K, without spin–orbit coupling. The plasma frequency is Drude's, unscreened. All electrons are taken to have one mean free path λ, which isn't calculated. Correlations that make electrons heavier are left out.", "These are the figures of the magnetic order that is given, and can change much with that order.", "The remaining notes are on the crystal's structure and ground state.", "r²SCAN can give a metal moments that are too large, or that the real one lacks, and can choose the wrong order."], "caution": "Some of these results are doubtful; see the notes after them.", "values": {"plasma_frequency_eV": 1.26, "rms_fermi_velocity_1e5_m_per_s": 1.92, "resistivity_times_mean_free_path_1e-16_ohm_m2": 65.1, "lowest_plasma_frequency_eV": 1.22, "highest_plasma_frequency_eV": 1.29, "resistivity_times_mean_free_path_along_best_axis_1e-16_ohm_m2": 64.7, "resistivity_times_mean_free_path_along_worst_axis_1e-16_ohm_m2": 65.8}, "structure": {"cell": {"a": 4.039, "c": 6.879}, "sites": [["Ti", "2a", 0, 0, 0], ["Mn", "2c", 0, 0.5, 0.25], ["Ru", "2d", 0, 0.5, 0.75], ["Ge", "2b", 0, 0, 0.5]], "relaxed_in": "r²SCAN", "starting_structure": "a calculated one from the Open Quantum Materials Database"}, "ground_state": {"method": "r²SCAN", "program": "dft", "energy_above_hull_meV_per_atom": 150, "magnetic_order": "antiferromagnetic"}, "notes_on_the_results": {"notes": ["The plasma frequency is 1.29 eV in the ab plane and 1.22 along c, with a root mean square of 1.26. On their own k-mesh, these sums have 0.23 states per eV and atom at the Fermi level.", "The resistivity times λ is 64.7 × 10⁻¹⁶ Ω m² in the ab plane and 65.8 along c, with a harmonic mean of 65.1.", "In this method it has few carriers, whose number rests on a slight overlap of the bands, so these figures are only rough.", "The remaining notes are on the crystal's structure and ground state.", "The crystal's relaxation began in space group F-43m with 4 atoms in the primitive cell, and didn't keep that symmetry."]}, "run_times": {"this_property": ["r²SCAN single point with band energies, 3 runs (8 atoms, 720 k-points, spin-polarised): from 18 s (bands at 75 k-points) to 33 s (bands at 320 k-points) on 16 vCPUs (AMD EPYC), summing to 71 s.", "BoltzTraP2, band interpolation and Boltzmann transport, 2 runs (8 atoms, 14 bands): 6 s (75 irreducible k-points) and 8 s (180 irreducible k-points) on 4 vCPUs (AMD EPYC).", "Together these used 20 vCPU-minutes."]}}